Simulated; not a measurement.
{"formula": "Na6MnBr6Cl2", "space_group": "Fm-3m", "property": "effective masses", "method": {"name": "r²SCAN+U+rVV10 without spin–orbit coupling or phonons, as the bare bands' conductivity masses, averaged over each edge's carriers at 300 K", "program": "The DFT code and BoltzTraP2 26.3.1"}, "notes": ["The distance to the next band is the least at one k-point, among the states within 0.1 eV of the edge.", "The masses are averaged over magnetic domains.", "The moments are held in their order, which a real crystal may have lost at 300 K. Another order, even of nearly the same energy, can halve or double a heavy mass.", "These masses can depend strongly on the U, and with the same U two codes differed by a quarter in one of our tests. Real carriers in such a crystal may hop as small polarons, which are left out.", "The remaining notes are on the crystal's structure and ground state.", "In our tests on five chlorides and bromides, the gap in r²SCAN with a U was up to 1.5 eV too narrow.", "r²SCAN+U+rVV10 can choose the wrong magnetic order, or give one to a crystal that really has none."], "caution": "Some of these results are doubtful; see the notes after them.", "values": {"electron_mass_mₑ": 3.9, "electron_density_of_states_mass_mₑ": 1.9, "effective_density_of_conduction_states_at_300_K_per_cm3": 6.7e+19, "distance_to_the_next_conduction_band_of_its_spin_eV": 0.0, "hole_mass_mₑ": 2.3, "hole_density_of_states_mass_mₑ": 3.0, "effective_density_of_valence_states_at_300_K_per_cm3": 1.3e+20, "distance_to_the_next_valence_band_of_its_spin_eV": 0.11}, "structure": {"cell": {"a": 11.532}, "sites": [["Na", "24d", 0, 0.25, 0.25], ["Mn", "4a", 0, 0, 0], ["Br", "24e", 0.2358, 0, 0], ["Cl", "8c", 0.25, 0.25, 0.25]], "relaxed_in": "r²SCAN+U+rVV10 (U = 1.7 eV on Mn)", "starting_structure": "a calculated one, made by putting other elements into a structure from the Materials Project or the Crystallography Open Database and relaxing it with the learned potential PET-OMat"}, "ground_state": {"method": "r²SCAN+U+rVV10", "program": "dft", "energy_above_hull_meV_per_atom": 9, "magnetic_order": "antiferromagnetic"}, "notes_on_the_results": {"notes": ["The magnetic cell is twice as large as the crystal's primitive cell. That folds the bands, so the next band can be the same one, brought from another wavevector.", "The remaining notes are on the crystal's structure and ground state.", "The spins lie 8.2 Å or more apart and hardly couple, so they would be paramagnetic at all but the lowest temperatures."], "on_the_method": {"known_error": "We have no test on magnets or on bands as narrow as its electrons', whose masses depend strongly on the functional and the U, and whose real carriers often hop as small polarons."}}, "run_times": {"this_property": ["r²SCAN+U+rVV10 single point with band energies, 7 runs (30 atoms, 64 k-points, spin-polarised): from 15 s (bands at 1 k-point) to 2.4 min (bands at 320 k-points) on 16 vCPUs (AMD EPYC), summing to 8.6 min.", "BoltzTraP2, band interpolation and Boltzmann transport (30 atoms, 12 bands, 326 irreducible k-points): 5 s on 4 vCPUs (AMD EPYC).", "Together these used 2.3 vCPU-hours."]}}